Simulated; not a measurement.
{"material": "amorphous Zr₀.₉P₀.₁O₂.₀₅ on Ge", "family": "amorphous insulators on silicon, germanium and other cubic channels", "design": {"channel": "Ge", "host": "Zr", "guest": "P", "share": 0.1, "nitrogen": 0}, "what": "one cell of amorphous Zr₀.₉P₀.₁O₂.₀₅", "formula": "Zr31O72P4", "method": "Quenched from the melt with the learned potential PET-MAD, which also gave the vibrations, and relaxed with its cell in r²SCAN (our DFT code). The gap with vibrations is from one snapshot, so its difference from the gap at rest is noisy. A gap is at Γ. It passes over one filled level for every 20 anions, and up to as many empty ones that are spread over fewer than ten atoms. The optical permittivity is from r²SCAN in VASP.", "check_against_measurements": {"summary": "This method failed its check, against internal photoemission from one group on 12 channels and photoemission from seven groups on silicon. Between channels, a change in the insulator's conduction edge over the channel's valence edge was 0.68 eV off (root mean square), where 0.5 was allowed and predicting no change gives 0.70. A change of insulator was 0.69 eV off for electrons, against 0.64, and 0.87 for holes, against 0.92. Without silica, both were about twice as far off as predicting no change. Against internal photoemission, the conduction edges of insulators other than silica lay 0.5 eV too low on silicon, on average, and 0.5 eV too high on germanium. Barriers for holes were 0.7 eV too high on average, and Al₂O₃'s and HfO₂'s on silicon 0.9 to 2.3 eV too high. Nine of the alloy channels weren't compared, SiGe among them. The channel's gap, which the barrier for electrons subtracts, is unchecked, as are the density, the permittivity and the bonds.", "properties": {}}, "caveats": ["By our own rule, a cell is partly crystallised if its cations' strongest Bragg peak is over half a perfect crystal's. Glassy ones have 0.15 to 0.4 of it, and some lie between.", "The hybrid's gaps of these glasses can miss those of real films by about 2 eV either way. Silica's is 9.9 eV against a measured 8.9 (Afanas'ev and Stesmans, 2000)."], "quench_ps": 13.8, "partly_crystallised": false, "density_g_cm3": 4.777, "optical_permittivity_zz": 4.087, "gap_ev": {"r2scan": 4.292, "hse06": 5.376, "dielectric_dependent_pbe0": 6.096, "dielectric_dependent_pbe0_with_vibrations": 5.876}, "cations": {"P": {"anions_around": 4.0, "median_bond_angstrom": 1.536}, "Zr": {"anions_around": 6.419, "median_bond_angstrom": 2.123}}, "largest_force_left_ev_angstrom": 0.064, "structure_from_learned_potential": {"lattice_angstrom": [[11.262, 0.0, 0.0], [0.0, 11.262, 0.0], [0.0, 0.0, 11.262]], "sites_fractional": [["Zr", 0.4198, 0.7192, 0.898], ["P", 0.9224, 0.5166, 0.6891], ["Zr", 0.1485, 0.0966, 0.9323], ["O", 0.4942, 0.388, 0.0607], ["Zr", 0.1476, 0.9039, 0.1676], ["O", 0.2749, 0.9967, 0.5038], ["Zr", 0.4069, 0.4183, 0.531], ["O", 0.3783, 0.6152, 0.0253], ["O", 0.5612, 0.8863, 0.5675], ["O", 0.4796, 0.6192, 0.7677], ["O", 0.8144, 0.0479, 0.3176], ["Zr", 0.6097, 0.6527, 0.3635], ["O", 0.4889, 0.2462, 0.8849], ["O", 0.1728, 0.4453, 0.1348], ["O", 0.0039, 0.0144, 0.8354], ["O", 0.2108, 0.7448, 0.1076], ["O", 0.0731, 0.7887, 0.7021], ["O", 0.9451, 0.5973, 0.7969], ["P", 0.9514, 0.0531, 0.7128], ["Zr", 0.2143, 0.9099, 0.6643], ["P", 0.5745, 0.9633, 0.8509], ["Zr", 0.2902, 0.1685, 0.4428], ["O", 0.1337, 0.7791, 0.484], ["O", 0.3847, 0.3517, 0.6969], ["Zr", 0.3785, 0.7019, 0.1832], ["O", 0.0686, 0.5832, 0.0016], ["O", 0.9245, 0.2337, 0.2346], ["Zr", 0.0856, 0.3122, 0.2188], ["Zr", 0.9724, 0.7761, 0.5479], ["O", 0.844, 0.1199, 0.9895], ["O", 0.6912, 0.9456, 0.922], ["O", 0.9139, 0.1835, 0.7385], ["O", 0.5739, 0.3487, 0.556], ["O", 0.2486, 0.5255, 0.5702], ["O", 0.3558, 0.7941, 0.5837], ["O", 0.7763, 0.754, 0.0068], ["Zr", 0.8806, 0.8604, 0.2908], ["O", 0.4837, 0.818, 0.0727], ["Zr", 0.0964, 0.6098, 0.1843], ["Zr", 0.2743, 0.6673, 0.4756], ["O", 0.0404, 0.9591, 0.3168], ["O", 0.9357, 0.3991, 0.9475], ["O", 0.0083, 0.7811, 0.1862], ["O", 0.5929, 0.0463, 0.7445], ["Zr", 0.8737, 0.5964, 0.0004], ["Zr", 0.4204, 0.023, 0.1238], ["O", 0.4761, 0.0029, 0.9332], ["O", 0.6016, 0.0205, 0.4047], ["O", 0.513, 0.5775, 0.2253], ["O", 0.8394, 0.9754, 0.6966], ["Zr", 0.6605, 0.849, 0.1029], ["O", 0.4162, 0.0939, 0.3197], ["O", 0.3237, 0.9047, 0.2408], ["O", 0.0488, 0.4637, 0.3227], ["O", 0.7196, 0.2894, 0.06], ["O", 0.2576, 0.0055, 0.0446], ["O", 0.7184, 0.5202, 0.3025], ["O", 0.2686, 0.7784, 0.8256], ["O", 0.3088, 0.3567, 0.9503], ["O", 0.1453, 0.1864, 0.3279], ["Zr", 0.4384, 0.9358, 0.4286], ["O", 0.6065, 0.025, 0.1442], ["O", 0.226, 0.2981, 0.5391], ["Zr", 0.968, 0.1172, 0.3718], ["Zr", 0.8127, 0.275, 0.9104], ["Zr", 0.6359, 0.4317, 0.1558], ["O", 0.0113, 0.4156, 0.6656], ["O", 0.251, 0.6306, 0.302], ["O", 0.6688, 0.6762, 0.5319], ["O", 0.985, 0.7788, 0.9313], ["O", 0.6516, 0.2626, 0.2677], ["O", 0.6978, 0.2732, 0.7695], ["Zr", 0.5306, 0.2308, 0.7048], ["Zr", 0.1139, 0.6866, 0.8509], ["Zr", 0.7059, 0.9853, 0.5513], ["O", 0.7031, 0.7831, 0.2664], ["O", 0.719, 0.5197, 0.0305], ["O", 0.5432, 0.836, 0.8017], ["O", 0.9289, 0.5986, 0.5772], ["O", 0.8497, 0.8925, 0.4805], ["O", 0.2383, 0.0251, 0.7868], ["O", 0.0409, 0.9903, 0.0474], ["O", 0.1406, 0.2612, 0.8252], ["O", 0.9147, 0.1768, 0.5197], ["O", 0.0475, 0.0172, 0.621], ["Zr", 0.5262, 0.7153, 0.6284], ["Zr", 0.1292, 0.4035, 0.9613], ["P", 0.4217, 0.2972, 0.9913], ["Zr", 0.5629, 0.2046, 0.411], ["O", 0.4589, 0.5911, 0.4932], ["O", 0.6834, 0.1627, 0.5581], ["O", 0.9202, 0.7021, 0.3848], ["O", 0.9162, 0.5653, 0.1715], ["O", 0.4086, 0.3128, 0.3872], ["O", 0.8217, 0.9423, 0.1302], ["Zr", 0.807, 0.2909, 0.6069], ["Zr", 0.1945, 0.3729, 0.6982], ["O", 0.4432, 0.1477, 0.558], ["O", 0.1097, 0.2376, 0.0539], ["Zr", 0.8904, 0.9233, 0.9631], ["O", 0.1772, 0.5133, 0.8148], ["Zr", 0.7591, 0.1356, 0.1596], ["Zr", 0.8876, 0.5231, 0.3708], ["O", 0.8312, 0.3935, 0.4694], ["O", 0.8022, 0.4588, 0.705], ["O", 0.4647, 0.7736, 0.3526], ["O", 0.3949, 0.1957, 0.0806]]}, "structure_after_r2scan": {"lattice_angstrom": [[11.409, 0.075, 0.167], [0.075, 11.141, -0.354], [0.167, -0.354, 11.237]], "sites_fractional": [["Zr", 0.4232, 0.7219, 0.8332], ["P", 0.8792, 0.5547, 0.7045], ["Zr", 0.1632, 0.1162, 0.9396], ["O", 0.4658, 0.3868, 0.0201], ["Zr", 0.1408, 0.8999, 0.1428], ["O", 0.2686, 0.0062, 0.5125], ["Zr", 0.449, 0.4453, 0.5689], ["O", 0.4049, 0.6671, 0.9871], ["O", 0.6065, 0.8346, 0.5352], ["O", 0.492, 0.591, 0.7067], ["O", 0.8243, 0.0228, 0.3764], ["Zr", 0.6017, 0.6671, 0.3346], ["O", 0.4775, 0.1959, 0.8865], ["O", 0.1513, 0.4503, 0.1261], ["O", 0.0009, 0.0275, 0.8388], ["O", 0.2025, 0.7212, 0.1079], ["O", 0.0567, 0.7963, 0.7077], ["O", 0.9256, 0.6256, 0.8147], ["P", 0.9478, 0.0565, 0.7174], ["Zr", 0.2109, 0.9084, 0.664], ["P", 0.5814, 0.923, 0.827], ["Zr", 0.2818, 0.1751, 0.4517], ["O", 0.1676, 0.7759, 0.5027], ["O", 0.3907, 0.3406, 0.7069], ["Zr", 0.3662, 0.7188, 0.17], ["O", 0.0451, 0.5993, 0.0011], ["O", 0.92, 0.2139, 0.2465], ["Zr", 0.075, 0.3093, 0.2144], ["Zr", 0.9997, 0.7535, 0.5396], ["O", 0.8301, 0.1197, 0.9878], ["O", 0.6687, 0.9443, 0.9246], ["O", 0.9048, 0.1889, 0.7447], ["O", 0.5937, 0.3369, 0.5775], ["O", 0.2853, 0.5231, 0.5642], ["O", 0.3716, 0.8199, 0.5941], ["O", 0.8151, 0.785, 1.0], ["Zr", 0.8877, 0.851, 0.2974], ["O", 0.4987, 0.8453, 0.125], ["Zr", 0.08, 0.614, 0.2009], ["Zr", 0.3119, 0.6727, 0.4656], ["O", 0.045, 0.9494, 0.312], ["O", 0.9103, 0.4179, 0.9496], ["O", 0.9947, 0.7826, 0.1649], ["O", 0.5902, 0.0148, 0.7318], ["Zr", 0.8605, 0.6061, 0.0104], ["Zr", 0.4175, 0.0166, 0.158], ["O", 0.4567, 0.9079, 0.8788], ["O", 0.5978, 0.0088, 0.4152], ["O", 0.4988, 0.5921, 0.2023], ["O", 0.8378, 0.9823, 0.6921], ["Zr", 0.6719, 0.8738, 0.1009], ["O", 0.4134, 0.0827, 0.3334], ["O", 0.2977, 0.8947, 0.2264], ["O", 0.0183, 0.4492, 0.3168], ["O", 0.7121, 0.3034, 0.0665], ["O", 0.2671, 0.0254, 0.0529], ["O", 0.6909, 0.5096, 0.2693], ["O", 0.2605, 0.7626, 0.7911], ["O", 0.2841, 0.265, 0.9789], ["O", 0.1505, 0.1912, 0.3233], ["Zr", 0.4432, 0.9375, 0.4751], ["O", 0.6121, 0.041, 0.1501], ["O", 0.1783, 0.2736, 0.5592], ["Zr", 0.9788, 0.1144, 0.3793], ["Zr", 0.8121, 0.2723, 0.9063], ["Zr", 0.6069, 0.4564, 0.1137], ["O", 0.8943, 0.4204, 0.7134], ["O", 0.2504, 0.6306, 0.304], ["O", 0.7309, 0.6413, 0.4592], ["O", 0.0696, 0.841, 0.9582], ["O", 0.6598, 0.245, 0.2969], ["O", 0.6899, 0.2833, 0.7825], ["Zr", 0.5379, 0.2063, 0.7137], ["Zr", 0.1049, 0.6988, 0.8508], ["Zr", 0.7303, 0.9715, 0.5324], ["O", 0.7151, 0.7831, 0.2526], ["O", 0.6916, 0.5532, 0.0074], ["O", 0.604, 0.7916, 0.7691], ["O", 0.949, 0.5907, 0.593], ["O", 0.865, 0.8489, 0.489], ["O", 0.2352, 0.0303, 0.7912], ["O", 0.044, 0.0352, 0.0725], ["O", 0.1348, 0.2783, 0.8206], ["O", 0.9216, 0.2011, 0.5205], ["O", 0.044, 0.0236, 0.6214], ["Zr", 0.6219, 0.6752, 0.6125], ["Zr", 0.0918, 0.4151, 0.9558], ["P", 0.4165, 0.2603, 0.9979], ["Zr", 0.5631, 0.1936, 0.4283], ["O", 0.5041, 0.5944, 0.479], ["O", 0.6882, 0.1487, 0.5699], ["O", 0.9724, 0.6813, 0.3639], ["O", 0.8952, 0.5657, 0.1742], ["O", 0.4103, 0.31, 0.4376], ["O", 0.8266, 0.9676, 0.1519], ["Zr", 0.7963, 0.2975, 0.6036], ["Zr", 0.2159, 0.3716, 0.7014], ["O", 0.4493, 0.1229, 0.5718], ["O", 0.0574, 0.2571, 0.038], ["Zr", 0.9175, 0.9468, 0.9847], ["O", 0.1641, 0.516, 0.8132], ["Zr", 0.755, 0.155, 0.1677], ["Zr", 0.8495, 0.523, 0.3595], ["O", 0.8078, 0.404, 0.4723], ["O", 0.7497, 0.587, 0.6966], ["O", 0.4388, 0.7762, 0.3601], ["O", 0.4394, 0.1916, 0.1084]]}, "run_times": ["r²SCAN and HSE06 on the channel's crystal in our DFT code (8 atoms): 44 s on 16 vCPUs (Intel Xeon).", "melt, quench and vibrations of the glass with PET-MAD, 6 runs (107 atoms): 3,050 to 3,135 s each on 4 vCPUs (AMD EPYC).", "r²SCAN relaxation of the glass in our DFT code, 6 runs (107 atoms): 244 to 1,217 s each on 16 vCPUs (AMD EPYC, Intel Xeon).", "levels of the glass in our DFT code, once with HSE06 and twice with dielectric-dependent PBE0, 6 runs (107 atoms): 232 to 484 s each on 16 vCPUs (AMD EPYC, Intel Xeon).", "melt and quench of the insulator on the channel with PET-MAD, 10 runs (226 atoms): 833 to 1,445 s each on 16 vCPUs (AMD EPYC).", "r²SCAN relaxation of the stack in our DFT code, 10 runs (226 atoms): 252 to 714 s each on 16 vCPUs (AMD EPYC, Intel Xeon)."]}